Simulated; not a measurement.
{"material": "LuIrGe", "space_group": "Pnma (62)", "method": "Plane-wave PAW DFT in our DFT code, on a perfect, fully ordered crystal, which may really be disordered, or stable only at another pressure or temperature. The main method, r²SCAN, relaxed it at 0 K within its space group, and searched its primitive cell for a lower electronic or magnetic state. Its Fermi surface is in r²SCAN, PBEsol, LAK (the meta-GGA of Lebeda, Aschebrock and Kümmel), HSE06 and r²SCAN with spin–orbit coupling, all from that structure and any moments, with no further search. Spin–orbit coupling is left out unless it's named. The interpolated bands were cut into sheets at a row of energies, for a thermal mean at 295 K, and Chambers's formula was summed over the electrons' semiclassical orbits on them, without magnetic breakdown. Except in any section on phonons, the scattering isn't calculated. Every state is assumed to have either the same mean free path λ or the same relaxation time, whose size then cancels from the weak-field Hall coefficient.", "definitions": "The Hall tensor R is that of E = (R B) × J, and is negative for electrons. Its mean is a third of its trace. The Hall density is 1/|eR|, from that mean, and counts the carriers only for a single round pocket. ρλ is the resistivity times an equal path, and its mean is that of the mean conductivity. The Hall mobility is the size of the mean R over the mean resistivity, so in an anisotropic metal it mixes directions. It's left out where the anisotropy is extreme, or puts it above the mobility for every choice of axes. The ballistic conductance is per area of the named plane. x lies along a, y in the plane of a and b, and z at right angles to both.", "tests": "Our tests, as shares of a Hall tensor's largest component (or of 0.5e-10 m³/C, if that is more), for assumed scattering: in the main method, finer meshes and sheets moved about 4,000 metals' tensors at 0 K by a median 0.3%, about one in 100 by over 10%, and the worst by 56%. Our own sum over the triangles stands in for the orbits where the usual sheets failed, where ρλ differs over tenfold between directions, or where the tensors at 0 and 295 K lie very far apart. In PBEsol, VASP with BoltzTraP2 repeated 131 cells of up to 8 atoms within a median 2.5% for equal paths and 5% for equal times, though a tenth were over about 20% off, and the worst 73%. The finer settings moved the mean transverse magnetoresistance at 100 T nm by a median 0.3% of itself and up to 20%, where it's over 0.001%. HSE06's k-mesh is twice as coarse as the others', and neither it nor the phonons' meshes were tested.", "lab_check": "Our Hall coefficients missed their lab check, which was fixed beforehand for equal paths. In 15 nonmagnetic compounds at room temperature, two of them silicides and none an aluminide, the main method's differed from the measured ones by a median 59%, with one sign wrong, and 5 of 14 elements' signs were wrong too. For equal times the compounds' differed by 57%, with no sign wrong. With the phonons' own scattering they differed by 39%, with no sign wrong, in the 14 that gave a value. Most of the measurements are of films or were read off figures, and three doubtful ones were left out. Other studies of three of our worst misses, which we looked for only afterwards, differ from those used by up to tenfold and lie nearer to ours, so these figures may overstate our errors up to twofold.", "series": ["Crystals in Pnma with 4 Ge, 4 Ir and 4 X in the primitive cell: Hall coefficients", "Crystals in Pnma with 4 Ge, 4 Lu and 4 X in the primitive cell: Hall coefficients"], "doubts": ["Some of these results are doubtful; see the notes after them."], "with_the_phonons'_scattering": "Its phonons weren't calculated, so its stability is unchecked too.", "Hall_coefficient_at_295_K_for_assumed_scattering_1e-10_m3_C": {"r²SCAN": {"equal_mean_free_paths": {"field along a": 7.24, "field along b": 2.5, "field along c": -12.5, "mean": -0.936}, "equal_relaxation_times": {"field along a": 9.83, "field along b": 4.5, "field along c": -4.24, "mean": 3.37}}, "PBEsol": {"equal_mean_free_paths": {"field along a": 6.23, "field along b": 2.82, "field along c": -10.9, "mean": -0.631}, "equal_relaxation_times": {"field along a": 7.66, "field along b": 3.31, "field along c": -4.03, "mean": 2.31}}, "LAK": {"equal_mean_free_paths": {"field along a": 7.71, "field along b": 2.1, "field along c": -13.8, "mean": -1.34}, "equal_relaxation_times": {"field along a": 11.1, "field along b": 5.34, "field along c": -4.25, "mean": 4.07}}, "HSE06": {"equal_mean_free_paths": {"field along a": 11.8, "field along b": 1.69, "field along c": -18.5, "mean": -1.67}, "equal_relaxation_times": {"field along a": 20.6, "field along b": 12.1, "field along c": 0.339, "mean": 11.0}}, "r²SCAN with spin–orbit coupling": {"equal_mean_free_paths": {"field along a": 8.57, "field along b": 2.95, "field along c": -15.2, "mean": -1.24}, "equal_relaxation_times": {"field along a": 11.9, "field along b": 5.01, "field along c": -4.2, "mean": 4.23}}}, "its_mean_for_equal_paths": {"sign": "All 5 methods with a value have it negative, though they share that assumption.", "range_across_methods_1e-10_m3_C": 1.04, "as_percent_of_their_mean_size": 89.0, "equal_times_give_the_opposite_sign_in": ["r²SCAN", "PBEsol", "LAK", "HSE06", "r²SCAN with spin–orbit coupling"]}, "by_band_in_r²SCAN_for_equal_paths": {"about": "The bands near the Fermi level, upwards in energy, but for those with next to no part. Two that a screw axis sticks together on a face of the zone count as one.", "bands": [{"percent_of_the_conductivity": 48.1, "part_of_the_mean_Hall_coefficient_1e-10_m3_C": 6.91}, {"percent_of_the_conductivity": 51.9, "part_of_the_mean_Hall_coefficient_1e-10_m3_C": -7.84}]}, "magnetoresistance": {"about": "The rise of the resistivity in a field, in % and to no finer than 0.001, for equal paths. It depends only on the field times the path. A mean is over fields and currents along x, y and z. These values have no lab check.", "transverse_mean": {"r²SCAN": {"100 T nm": 0.8, "1000 T nm": 30.0}, "PBEsol": {"100 T nm": 0.69, "1000 T nm": 28.0}, "LAK": {"100 T nm": 0.87, "1000 T nm": 33.0}, "HSE06": {"100 T nm": 1.3, "1000 T nm": 54.0}, "r²SCAN with spin–orbit coupling": {"100 T nm": 1.1, "1000 T nm": 37.0}}, "longitudinal_mean": {"r²SCAN": {"100 T nm": 0.45, "1000 T nm": 12.0}, "PBEsol": {"100 T nm": 0.41, "1000 T nm": 12.0}, "LAK": {"100 T nm": 0.47, "1000 T nm": 12.0}, "HSE06": {"100 T nm": 0.4, "1000 T nm": 9.8}, "r²SCAN with spin–orbit coupling": {"100 T nm": 0.34, "1000 T nm": 9.1}}, "in_r²SCAN_at_100_T_nm": {"field along x": {"current along x": 0.72, "current along y": 0.54, "current along z": 1.2}, "field along y": {"current along x": 0.82, "current along y": 0.23, "current along z": 0.72}, "field along z": {"current along x": 1.1, "current along y": 0.47, "current along z": 0.4}}}, "Fermi_surface": {"r²SCAN": {"rho_lambda_1e-16_ohm_m2": {"along a": 44.7, "along b": 27.7, "along c": 33.1, "mean": 33.8}, "mean_speed_1e5_m_s": 4.13, "ballistic_conductance_1e15_S_m2": {"(001)": 0.206, "(100)": 0.18, "(010)": 0.244, "(110)": 0.227, "(101)": 0.207, "(011)": 0.25, "(111)": 0.234}}, "PBEsol": {"rho_lambda_1e-16_ohm_m2": {"along a": 41.1, "along b": 25.8, "along c": 31.8, "mean": 31.7}, "mean_speed_1e5_m_s": 4.0, "ballistic_conductance_1e15_S_m2": {"(001)": 0.218, "(100)": 0.197, "(010)": 0.259, "(110)": 0.244, "(101)": 0.22, "(011)": 0.268, "(111)": 0.25}}, "LAK": {"rho_lambda_1e-16_ohm_m2": {"along a": 47.8, "along b": 29.7, "along c": 34.3, "mean": 35.8}, "mean_speed_1e5_m_s": 4.07, "ballistic_conductance_1e15_S_m2": {"(001)": 0.198, "(100)": 0.169, "(010)": 0.228, "(110)": 0.213, "(101)": 0.196, "(011)": 0.236, "(111)": 0.22}}, "HSE06": {"rho_lambda_1e-16_ohm_m2": {"along a": 67.1, "along b": 43.6, "along c": 45.4, "mean": 50.1}, "mean_speed_1e5_m_s": 4.17, "ballistic_conductance_1e15_S_m2": {"(001)": 0.147, "(100)": 0.123, "(010)": 0.158, "(110)": 0.148, "(101)": 0.143, "(011)": 0.166, "(111)": 0.155}}, "r²SCAN with spin–orbit coupling": {"rho_lambda_1e-16_ohm_m2": {"along a": 49.1, "along b": 31.1, "along c": 35.6, "mean": 37.2}, "mean_speed_1e5_m_s": 3.77, "ballistic_conductance_1e15_S_m2": {"(001)": 0.193, "(100)": 0.161, "(010)": 0.218, "(110)": 0.206, "(101)": 0.19, "(011)": 0.225, "(111)": 0.211}}}, "at_0_K": {"Hall_coefficient_1e-10_m3_C": {"r²SCAN": {"equal_mean_free_paths": {"field along a": 7.28, "field along b": 2.76, "field along c": -12.9, "mean": -0.967}, "equal_relaxation_times": {"field along a": 10.0, "field along b": 4.73, "field along c": -4.37, "mean": 3.46}}, "HSE06": {"equal_mean_free_paths": {"field along a": 11.6, "field along b": 0.403, "field along c": -18.2, "mean": -2.06}, "equal_relaxation_times": {"field along a": 20.9, "field along b": 12.2, "field along c": 0.779, "mean": 11.3}}}, "largest_change_of_a_component_with_finer_meshes_and_sheets_in_r²SCAN": {"equal_mean_free_paths": {"1e-10_m3_C": 0.015, "percent_of_the_largest_component": 0.1}, "equal_relaxation_times": {"1e-10_m3_C": 0.019, "percent_of_the_largest_component": 0.2}}}, "copper_calculated_likewise": {"Hall_coefficient_at_295_K_1e-10_m3_C": {"with_the_phonons'_scattering": {"r²SCAN": -0.399, "PBEsol": -0.389, "RPBE": -0.477}, "equal_mean_free_paths": {"r²SCAN": -0.357, "PBEsol": -0.358, "LAK": -0.35, "HSE06": -0.375}, "equal_relaxation_times": {"r²SCAN": -0.452, "PBEsol": -0.453, "LAK": -0.444, "HSE06": -0.472}}, "transverse_magnetoresistance_at_100_T_nm_percent": {"r²SCAN": 0.027, "PBEsol": 0.027, "LAK": 0.027, "HSE06": 0.028}}, "structure_in_r²SCAN": {"conventional_cell": {"lengths_A": [6.696, 4.216, 7.5543], "angles_deg": [90.0, 90.0, 90.0]}, "primitive_vectors_A": [[6.696, 0.0, 0.0], [0.0, 4.216, 0.0], [0.0, 0.0, 7.5543]], "fractional_sites": [["Lu", 0.0098, 0.25, 0.1905], ["Lu", 0.4902, 0.75, 0.6905], ["Lu", 0.9902, 0.75, 0.8095], ["Lu", 0.5098, 0.25, 0.3095], ["Ir", 0.1613, 0.25, 0.5622], ["Ir", 0.3387, 0.75, 0.0622], ["Ir", 0.8387, 0.75, 0.4378], ["Ir", 0.6613, 0.25, 0.9378], ["Ge", 0.2885, 0.25, 0.8847], ["Ge", 0.2115, 0.75, 0.3847], ["Ge", 0.7115, 0.75, 0.1153], ["Ge", 0.7885, 0.25, 0.6153]]}, "notes_on_the_results": {"doubts": ["The mean Hall coefficient's sign depends on the scattering: r²SCAN's for equal paths is the opposite of that for equal times, and so may be wrong.", "In r²SCAN its bands' parts of the mean Hall coefficient for equal paths nearly cancel, so unequal scattering could change even its sign."]}, "run_times": ["r²SCAN relaxation of the crystal, with a search for lower electronic states, in our DFT code (12 atoms): 316 s on 32 vCPUs (AMD EPYC).", "r²SCAN Fermi sheets at 295 K, with their orbits in a magnetic field, in our DFT code (12 atoms): 81 s on 16 vCPUs (AMD EPYC).", "r²SCAN Fermi sheets at 0 K, with their orbits in a magnetic field, in our DFT code, 2 runs (12 atoms): 88 to 200 s each on 16 vCPUs (Intel Xeon).", "PBEsol Fermi sheets at 295 K, with their orbits in a magnetic field, in our DFT code (12 atoms): 108 s on 16 vCPUs (AMD EPYC 9755).", "LAK Fermi sheets at 295 K, with their orbits in a magnetic field, in our DFT code (12 atoms): 173 s on 16 vCPUs (Intel Xeon).", "HSE06 Fermi sheets at 295 K, with their orbits in a magnetic field, in our DFT code (12 atoms): 468 s on 16 vCPUs (Intel Xeon).", "HSE06 Fermi sheets at 0 K, with their orbits in a magnetic field, in our DFT code (12 atoms): 203 s on 16 vCPUs (Intel Xeon).", "r²SCAN with spin–orbit coupling Fermi sheets at 295 K, with their orbits in a magnetic field, in our DFT code (12 atoms): 346 s on 16 vCPUs (Intel Xeon)."]}